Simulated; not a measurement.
{"formula": "TlTiO(PO4)", "space_group": "Pna2_1", "property": "the electronic and static permittivities, Born charges and optical vibrations at Γ", "method": {"name": "the dielectric response, starting from the crystal as relaxed in PBE", "program": "our DFT code", "run_in": "PBE", "as_run": ["Our DFT code calculated the response to a field and the vibrations at Γ by perturbation theory in PBE, for the relaxed crystal."], "by_quantity": ["birefringence: PBE, of the electrons alone, at long wavelengths; in size", "refractive index: PBE, of the electrons alone, at long wavelengths"], "in_general": "Perturbation theory gives the electronic permittivity and, except in most magnets, the Born charges. Where it can't take the ground state's functional, another stands in. Harmonic vibrations give the ions' part. Against measurements, r²SCAN's electronic permittivity was typically 5% off (HSE06's 2%), at worst 31% high or 66% low, and the top frequency 3%. Across 120 crystals, r²SCAN's static permittivity was typically 4% off below 20, and 21% above. Our DFT code gives the electrons' response and force constants. A repeat uses VASP. Our own scripts take slopes where runs give only forces or Berry phases, impose symmetry and sum rules, find the modes, and apply Gonze and Lee's formulas."}, "notes": ["Our DFT code calculated the response to a field and the vibrations at Γ by perturbation theory in PBE, for the relaxed crystal."], "structure": {"cell": {"a": 13.121, "b": 6.576, "c": 10.695}, "sites": [["Tl", "4a", 0.1024, 0.1945, 0], ["Tl", "4a", 0.1172, 0.788, 0.2459], ["Ti", "4a", 0.1304, 0.4993, 0.5704], ["Ti", "4a", 0.2451, 0.7659, 0.8207], ["P", "4a", 0.0012, 0.3387, 0.3131], ["P", "4a", 0.1813, 0.0051, 0.5617], ["O", "4a", 0.0137, 0.5383, 0.689], ["O", "4a", 0.0146, 0.4868, 0.4239], ["O", "4a", 0.0944, 0.7992, 0.8349], ["O", "4a", 0.0988, 0.2073, 0.2949], ["O", "4a", 0.1151, 0.1955, 0.5886], ["O", "4a", 0.1157, 0.815, 0.5317], ["O", "4a", 0.2226, 0.4606, 0.4328], ["O", "4a", 0.2223, 0.5508, 0.6862], ["O", "4a", 0.2491, 0.4622, 0.177], ["O", "4a", 0.247, 0.5459, 0.9473]], "relaxed_in": "PBE", "starting_structure": "a measured one from the Crystallography Open Database"}, "values": {"electronic_permittivity": 4.43, "static_permittivity": 25.6, "refractive_index": 2.105, "birefringence": 0.072, "lowest_optical_vibration_at_Γ_in_cm⁻¹": 26, "highest_vibration_at_Γ_without_the_longitudinal_shift_in_cm⁻¹": 1049, "highest_vibration_at_Γ_with_the_longitudinal_shift_in_cm⁻¹": 1061}, "notes_on_the_results": {"notes": ["Electronic permittivity ε∞, with the ions held: 4.29 along a, 4.42 along b and 4.59 along c, with a mean of 4.43. Well below the gap and above the vibrations, the mean gives a refractive index of 2.105, and the birefringence is 0.072.", "Born charges in e, as means over directions, with their range over an element's sites: Tl +1.82 to +1.83, Ti +5.67 to +5.99, P +4.26 to +4.40, O −2.86 to −2.13.", "Static permittivity, with the ions free and the cell held: 20.1 along a, 23.3 along b and 33.5 along c, with a mean of 25.6. Of the 21.2 that the ions add to the mean, 1.94 comes from the vibration at 172 cm⁻¹ (kinetic energy 49% Ti and 44% O). The lowest vibration that adds 0.1 or more is at 28 cm⁻¹ (91% Tl), and adds 0.72. The polar vibrations' mean frequency, weighted by what each adds and taken over inverse squares, is 78 cm⁻¹.", "Optical vibrations at Γ, without the longitudinal shift, run from 26 to 1049 cm⁻¹, and number 189. The lowest one's kinetic energy is 98% Tl, and the highest one's 64% O and 35% P. With the field that a long polar wave brings, the highest frequency in any direction is 1061 cm⁻¹."]}, "run_times": {"this_calculation": ["Our DFT code, PBE DFPT Γ-point phonons, permittivity and Born charges with their ground state (64 atoms, 16 k-points, 72-point k-mesh for the field's response in a reduced basis): 96 min on 16 vCPUs (AMD EPYC)."]}}